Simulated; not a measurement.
{"defect": "interstitial O", "place": "3.2 Å inside the electrode from interface 1", "stack": "amorphous HfO₂ and amorphous SiO₂ between TiN(001) electrodes with 1.7 more O per nm²", "series": ["Interstitial O, in a stack of amorphous HfO₂ and amorphous SiO₂ between TiN(001) electrodes with 1.7 more O per nm², by its depth"], "model": "The clean cell has 311 atoms and an area of 116 Å², with sides of 10.8 and 10.8 Å. It repeats the electrode and the oxide with no vacuum, so it's a shorted capacitor with two interfaces, whose outer planes of metal are 23.0 Å apart. The amorphous HfO₂ lies at interface 1 and reaches 12.2 Å from it, and the amorphous SiO₂ at interface 2. The electrode is 5 atomic planes of rock-salt TiN(001). It has r²SCAN's lattice. The oxide has 2 O atoms beyond its formula for each interface. So thin a glass lies partly in layers along the electrodes. The clean stack has fields of its own, which a charged defect feels: its bands fall towards the boundary between the oxides from both sides, by about 1.2 eV through the SiO₂. The learned potential PET-MAD melted the oxide and cooled it over 19 ps to its bulk's density, with springs that kept the electrode whole, the silica fully bonded and the layers from mixing. r²SCAN took the lowest of 3 such stacks, tried 56 local disturbances on it (none of the last round lowered it by over 0.06 eV), and relaxed its atoms and period. It is one model, and a real interface has many structures. A barrier comes from a straight line through the oxide's inner potentials, extended towards the metal, though in a glass they can bend. ", "method": "Plane-wave PAW DFT, with waves that fade out about a cutoff of 510 eV and end at 561, a shifted 2×2×1 k-mesh and 0.2 eV of Gaussian smearing, extrapolated to none. The meta-GGA r²SCAN relaxed all the atoms. The screened hybrid HSE06, the meta-GGA LAK and the GGA PBEsol are single points on its structures. Each functional's last run had a search for lower electronic states, and a free spin unless a note says otherwise. A hybrid gives the oxide the widest gap of these, and is the least suited to the metal. The learned potential PET-MAD tried it in 14 voids of this region, and relaxed 30 more starts around the best. r²SCAN relaxed 5 of the resulting forms. Before r²SCAN's lowest form was chosen, another learned potential relaxed 64 distortions of the best so far, and r²SCAN relaxed 3 of the new forms that it gave. The lattice is the clean stack's. Every formation energy includes r²SCAN's step to a 4×4×1 mesh, which is −0.01 eV. The oxide's band edges are its bulk's in the same functional, lined up by the potential at its inner atoms. A glass's lie in the tails of its bands. The cell is neutral, so any charge on the defect comes from the electrodes, whose Fermi level sets it. Every value is for this cell's 8.6 × 10¹³ defects per cm², with no correction to a lone defect. Inside the oxide that density favours smaller charges, lowers a positive defect's levels and raises a negative one's. No value has vibrations or temperature.", "known_errors": "Against 10 measured barriers for electrons, in stacks with stoichiometric interfaces, HSE06 was 1.34 eV off on average (42% of their size), mostly too low. That failed our check, as it did no better between like cases than predicting no change. Against 8 measured barriers for electrons, in stacks with oxidised interfaces, HSE06 was 0.80 eV off on average (25% of their size), mostly too low. That failed our check, as it did no better between like cases than predicting no change. A defect's shift of the barrier had the measured sign in 9 of 9 cases in HSE06, as a median over sites, though 7 of those medians were under 0.1 eV. No formation energy or size of a shift was checked. Where this model's barriers differ from a real gate's, a defect inside the oxide can take another charge there, and its energy differs by about its charge times that. In r²SCAN, doubling the cell's area (at one k-point) lowered the formation energies of charged defects inside the oxide by 0.07 to 0.21 eV in HfO₂ (four cases, averaging 3.5% of their mean size) and by 0.4 to 0.5 eV in SiO₂ (three, 23%). It moved two in amorphous Al₂O₃ by −0.1 and +0.7 eV, the second of which had rebuilt the small cell's glass, and two at an interface by up to 0.06 eV. A harder search, from other random starts, agreed within 0.02 eV in 22 of 23 sampled cases, and lowered one O vacancy in a glass by 1.4 eV (23%). Both used only PET-MAD. Further starts from another learned potential lowered 5 of 50 cases by over 0.1 eV, by a median of 0.4 eV (19%) and up to 4.8, and the method says whether this case had those. No search annealed, so a lower form can still be missed, above all in a glass.", "conventions": "A formation energy exchanges atoms with O₂ molecules. Edges and peaks count from the Fermi level, and the near atoms' places from the defect, with z rising through the oxide from interface 1 to 2. The barrier runs from the Fermi level to the oxide's conduction edge. The bands' shift fades towards a far electrode because the two are shorted. The barrier's shift follows that of the bands back to the nearer interface, and a positive one raises the electrode's effective work function.", "formation_energy_eV": {"HSE06": 1.64, "LAK": 1.74, "r²SCAN": 1.53, "PBEsol": 1.55}, "shift_of_that_barrier_eV": {"HSE06": -0.03, "LAK": -0.03, "r²SCAN": -0.03, "PBEsol": -0.03}, "agreement_of_the_functionals": {"formation_energy": "the same sign in all, with a spread of 0.21 eV, or 13% of its mean size", "shift_of_the_barrier": "the same sign in all, with a spread of 0.00 eV"}, "relaxed_structure": {"r²SCAN": {"bonds_angstrom": {"O312": {"Ti65": 1.89, "Ti87": 1.89, "Ti86": 1.89, "Ti57": 1.91}}, "largest_move_of_a_host_atom_angstrom": {"within 5 Å": 0.34, "beyond": 0.05}, "near_atoms_angstrom": {"O312": [0.0, 0.0, 0.0], "Ti65": [-0.83, -1.3, -1.09], "Ti87": [-1.26, 0.86, 1.11], "Ti86": [1.25, -0.83, 1.15], "Ti57": [0.86, 1.3], "N55": [-1.45, 1.01, -1.21], "N54": [1.46, -0.99, -1.23], "N79": [0.96, 1.44, 1.32], "N83": [-0.94, -1.42], "N61": [-2.86, -1.65, -1.01], "N60": [-0.4, -3.3, -1.02], "N63": [2.89, 1.66, -1.0], "N107": [-1.24, 0.84, 3.16], "N27": [0.83, 1.25, -3.16], "N92": [3.31, -0.4, 1.08], "Ti66": [-3.33, 0.42, -0.99], "N53": [0.42, 3.33, -1.03]}}}, "other_minima_without_the_electronic_search": {"r²SCAN": [{"eV_higher": 0.08, "bonded_to": "six Ti"}, {"eV_higher": 0.16, "bonded_to": "four Ti"}, {"eV_higher": 0.19, "bonded_to": "four Ti"}, {"eV_higher": 0.42, "bonded_to": "four Ti"}, {"eV_higher": 0.89, "bonded_to": "three Ti and one N"}]}, "electrons": {"HSE06": {"oxide_edges_nearest_the_defect_in_the_clean_stack_eV": {"valence": -4.18}, "bader_charges": {"O312": -1.21, "Ti65": 1.9, "Ti87": 1.94, "Ti86": 1.93, "Ti57": 1.92}, "their_changes_from_the_clean_stack": {"Ti65": 0.06, "Ti87": 0.07, "Ti86": 0.07, "Ti57": 0.05}, "spin_on_the_near_atoms_muB": 0.0, "shift_of_the_oxide's_bands_eV_by_distance_from_that_interface": {"5 Å": -0.02, "8 Å": -0.03, "11 Å": -0.03, "15 Å": -0.03, "18 Å": -0.02}}, "LAK": {"oxide_edges_nearest_the_defect_in_the_clean_stack_eV": {"valence": -3.49}, "bader_charges": {"O312": -1.17, "Ti65": 1.92, "Ti87": 1.95, "Ti86": 1.94, "Ti57": 1.93}, "their_changes_from_the_clean_stack": {"Ti65": 0.04, "Ti87": 0.06, "Ti86": 0.06, "Ti57": 0.04}, "spin_on_the_near_atoms_muB": 0.0, "shift_of_the_oxide's_bands_eV_by_distance_from_that_interface": {"5 Å": -0.02, "8 Å": -0.03, "11 Å": -0.03, "15 Å": -0.03, "18 Å": -0.02}}, "r²SCAN": {"oxide_edges_nearest_the_defect_in_the_clean_stack_eV": {"valence": -3.34}, "bader_charges": {"O312": -1.15, "Ti65": 1.86, "Ti87": 1.89, "Ti86": 1.88, "Ti57": 1.87}, "their_changes_from_the_clean_stack": {"Ti65": 0.05, "Ti87": 0.06, "Ti86": 0.06, "Ti57": 0.04}, "spin_on_the_near_atoms_muB": 0.0, "shift_of_the_oxide's_bands_eV_by_distance_from_that_interface": {"5 Å": -0.02, "8 Å": -0.03, "11 Å": -0.03, "15 Å": -0.03, "18 Å": -0.02}}, "PBEsol": {"oxide_edges_nearest_the_defect_in_the_clean_stack_eV": {"valence": -2.91}, "bader_charges": {"O312": -1.11, "Ti65": 1.76, "Ti87": 1.79, "Ti86": 1.78, "Ti57": 1.77}, "their_changes_from_the_clean_stack": {"Ti65": 0.05, "Ti87": 0.06, "Ti86": 0.07, "Ti57": 0.05}, "spin_on_the_near_atoms_muB": 0.0, "shift_of_the_oxide's_bands_eV_by_distance_from_that_interface": {"5 Å": -0.02, "8 Å": -0.02, "11 Å": -0.03, "15 Å": -0.03, "18 Å": -0.02}}}, "run_times": ["survey of an interstitial's places with the learned potential PET-MAD (312 atoms): 137 s on 16 vCPUs (AMD EPYC).", "search of the defect's forms with the learned potential PET-MAD (312 atoms): 540 s on 16 vCPUs (AMD EPYC).", "relaxation with r²SCAN, 9 runs (311 to 312 atoms): 142 to 713 s each on 16 vCPUs (AMD EPYC).", "single point with r²SCAN, 4 runs (311 to 312 atoms): 472 to 1,315 s each on 32 vCPUs (AMD EPYC).", "relaxations with a learned potential, and not DFT (312 atoms): 16 s on one shared H100.", "single point with HSE06 (311 atoms): 339 s on one H100.", "single point with HSE06 (312 atoms): 483 s on one H200.", "single point with LAK, 2 runs (311 to 312 atoms): 738 to 1,534 s each on 32 vCPUs (AMD EPYC).", "single point with PBEsol, 2 runs (311 to 312 atoms): 500 to 1,043 s each on 32 vCPUs (AMD EPYC)."]}